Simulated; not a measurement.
{"formula": "NiAsS", "space_group": "P2_13", "property": "optical response and colour of a metal", "method": {"name": "r²SCAN", "program": "dft", "known_error": "In our tests on 21 metals, its reflectance near 633 nm missed the measured one by 4 percentage points in the median, but by 19 to 28 in copper, TiN and AuAl₂, and in an earlier test by 38 in VN."}, "notes": ["The spectrum is that of independent particles, without local fields or spin–orbit coupling. The free electrons' damping isn't calculated, but taken as 0.1 eV. The transitions between bands are smeared by 0.1 eV, and their lifetimes, which would smooth peaks and dips, are left out.", "A reflectance is a flat surface's at normal incidence, and the colour is that of its mirror reflection in daylight. They and ε are means over polarisations. The film is free-standing and has that mean ε, and the sunlight is AM1.5G. The sphere is far smaller than the wavelength, and a value for a range is a mean over photon energy. The dip is the lowest clear local minimum from 390 to 750 nm, and its place is only rough.", "These are the figures of the magnetic order that is given, and can change much with that order. The plasma energy and colour can be far off if the moments are false.", "The lowest plasmon is taken as the first energy at which ε₁ rises through zero with an ε₂ under 2, or under 5 if that zero is sharp. The strongest peak of energy loss can lie far higher."], "caution": "The crystal's structure or ground state is in some doubt; see the notes after the results.", "structure": {"cell": {"a": 5.676}, "sites": [["Ni", "4a", 0.2553, 0.2553, 0.2553], ["As", "4a", 0.6311, 0.6311, 0.6311], ["S", "4a", 0.8649, 0.8649, 0.8649]], "relaxed_in": "r²SCAN", "starting_structure": "a measured one from the Crystallography Open Database"}, "values": {"unscreened_plasma_energy_of_free_electrons_eV": 2.98, "lowest_plasmon_eV": 6.69, "interband_onset_eV": null, "reflectance_percent": {"450 nm": 48, "550 nm": 42, "633 nm": 44, "650 nm": 45}, "permittivity_at_633_nm": {"ε1": 5.9, "ε2": 15}, "dip_in_reflectance": {"wavelength_nm": 580, "reflectance_percent": 42}, "interband_ε2": {"0.5 eV": 57, "0.75 eV": 19, "1 eV": 18, "1.25 eV": 21, "1.5 eV": 20, "2 eV": 14, "3 eV": 23, "5 eV": 7.3}, "colour_CIELAB": {"L*": 71, "a*": 3, "b*": -5, "C*": 6}, "sunlight_absorbed_by_an_opaque_piece_percent": 50, "daylight_through_a_10_nm_film_percent": 30, "absorption_of_a_small_sphere_in_water_um2_per_um3": {"400 to 700 nm": 10, "700 to 1350 nm": 6.0}, "mean_interband_ε2_from_800_to_2500_nm": 23}, "ground_state": {"method": "r²SCAN", "program": "dft", "energy_above_hull_meV_per_atom": 0, "magnetic_order": "ferromagnetic", "kind_of_order_is_decided_in_this_method": false}, "notes_on_the_results": {"notes": ["The mean ε₁ first rises through zero at 0.86 eV, but with an ε₂ of 18 that is too damped to count as a plasmon. The lowest zero that is sharp, or has little loss, is the plasmon at 6.69 eV.", "Up to 8 eV, the mean ε₂ of the transitions between bands has a local peak of 23 at 3.0 eV. It is already over 1 at 0.3 eV, the lowest energy that is looked at, so no onset is given. A clear window, in which it stays under 1 just above the plasmon, is looked for only where the plasmon lies under 5 eV.", "Between 0.5 and 5 eV, a small sphere of it in water absorbs with its most prominent peak at 4.76 eV, where its cross-section for each volume is 62 μm² per μm³ and ε is −0.62 + 7.0i. The sphere's plasmon needs ε₁ near −3.5 and a small ε₂.", "The remaining notes are on the crystal's structure and ground state.", "The magnetic order is undecided, since the lowest states are too close to rank with confidence. DFT often gives a metal weak moments that the real one lacks, so this one's may not be real."]}, "run_times": {"this_property": ["r²SCAN single point with independent-particle optics, with its SCF unconverged, 2 runs (12 atoms, 432 k-points, 76 empty bands, spin-polarised): 8.2 to 14 min each on 4 vCPUs (AMD EPYC).", "r²SCAN single point with independent-particle optics (12 atoms, 432 k-points, 76 empty bands, spin-polarised): 8.1 min on 16 vCPUs (AMD EPYC).", "Together these used 3.6 vCPU-hours."]}}